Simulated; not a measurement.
{"formula": "WMo3Se8", "space_group": "P-6m2", "property": "point defect", "of": {"defect": "Se vacancy", "site": ["Se", "2h", "1/3", "2/3", 0.4368]}, "method": {"name": "r²SCAN+rVV10 supercell at one k-point, searched from several starting structures in PBEsol, corrected for its size, and set against HSE06's band edges, with the energies of the states that are stable or nearly so from a larger supercell of 228 atoms", "program": "VASP 6.6.1, with our DFT code for the band edges and the permittivity, and pydefect 0.10.1 for the correction", "known_error": "Seven anion vacancies' levels were 0.6 eV from measured ones on average; formation energies were 0.5 eV off for Schottky and Frenkel pairs, nearly all in halides, and a like calculation of neutral oxygen vacancies was 0.8 eV off; those tests had no larger supercell."}, "notes": ["An element's sites are numbered in the order in which the structure lists them."], "caution": "Some of these results are doubtful; see the notes after them.", "structure": {"cell": {"a": 3.304, "c": 26.215}, "sites": [["W", "1a", 0, 0, 0], ["Mo", "1b", 0, 0, 0.5], ["Mo", "2h", "1/3", "2/3", 0.2502], ["Se", "2g", 0, 0, 0.187], ["Se", "2g", 0, 0, 0.3135], ["Se", "2h", "1/3", "2/3", 0.0635], ["Se", "2h", "1/3", "2/3", 0.4368]], "relaxed_in": "r²SCAN+rVV10", "starting_structure": "an ordered model of a disordered alloy, made by putting other elements into a structure from the Materials Project or the Crystallography Open Database and relaxing it with the learned potential PET-OMat"}, "values": {"host_band_gap_eV": 1.38, "stable_charges": [0, -1], "further_charges_may_be_stable": true, "transition_levels": [{"charges": "0/-1", "above_valence_band_eV": 0.89, "below_conduction_band_eV": 0.49}], "formation_energy_with_fermi_level_at_valence_band_top_eV": {"0": 2.06, "-1": 2.94}, "formation_energy_with_fermi_level_in_mid_gap_eV": 2.06, "growth_for_these_energies": {"favours_the_defect": "most", "chemical_potentials_from_elements_at_0_K_eV": {"Se": -0.93}, "in_equilibrium_with": ["elemental W", "solid MoSe₂ from the Materials Project"]}, "opposite_growth": {"chemical_potentials_from_elements_at_0_K_eV": {"Se": 0.0}, "in_equilibrium_with": ["elemental Se"], "adds_to_formation_energy_eV": 0.93}, "unpaired_electrons": {"0": 0, "-1": 1}, "capture_of_a_carrier": {"charge_before": -1, "captures": "hole", "zero_phonon_line_eV": 0.89, "relaxation_energy_eV": 0.07, "mean_phonon_energy_meV": null, "huang_rhys_factor": null, "classical_barrier_to_nonradiative_capture_eV": null, "emission_peak_if_radiative_eV": 0.82, "emission_width_at_300_K_eV": 0.14}}, "ground_state": {"method": "r²SCAN+rVV10", "program": "our DFT code", "energy_above_hull_meV_per_atom": 0, "magnetic_order": "none"}, "notes_on_the_results": {"notes": ["Charges from +2 to −2 were calculated, in a supercell of 108 atoms whose images lie 9.9 Å apart. There, at one mean-value k-point, away from Γ, VASP relaxed 27 defect structures with PBEsol, and then, with r²SCAN+rVV10, the best at each charge that the defect held. A relaxation stops, often at its first step in the second functional, once it is predicted to gain under 4 meV more in the first or 8 meV in the second, and that gain is counted. One that runs out of steps may have up to 50 meV left. The size correction (after Kumagai and Oba) uses a static permittivity taken as 6.7 to 15.9 by axis. In our DFT code's perturbation theory with r²SCAN a polar vibration is too near zero in frequency to fix the permittivity, and that vibration is taken as real and very soft. Each of three sites of Se had its own search through the charges. The numbers here are for the site Se4, on which the defect costs least in r²SCAN+rVV10, to within 0.1 eV, in mid-gap. Of the four sites that Se has, only three were calculated.", "Aligned by the mean electrostatic potential, HSE06's valence-band top lies 0.20 eV below r²SCAN+rVV10's, and its conduction-band bottom 0.19 eV above r²SCAN+rVV10's, whose gap is 0.98 eV with the supercell's settings. These values leave out spin–orbit coupling, which narrows the ground state's gap by 0.04 eV. Unless it is said below, a deep level stays put while those edges move, so its depth changes by that edge's shift.", "With r²SCAN+rVV10, VASP also relaxed the states that are stable or nearly so in a larger supercell, of 228 atoms whose images lie 14.4 Å apart, and corrected them likewise. That changed their energies by −0.10 eV at 0, −0.12 eV at −1 and +0.08 eV at −2. The results include those changes, while the structures, the relaxation that follows a capture and any other state's energy are the first cell's. Counting from the valence-band top, the first cell alone gave (0/−1) at 0.91 eV; (−1/−2) at 1.08 eV. Not all of that is settled. A still larger cell might move (−1/−2) by up to as much again, either way.", "It isn't clear whether one of its orbitals shifts with a band edge from r²SCAN to HSE06, which leaves its level (−1/−2) unsettled.", "At a charge of 0, its 3 nearest Mo (at first 2.53 Å away) move about 0.05 Å inwards. At a charge of −1, with one unpaired electron and 75% of the atoms' spin on two Mo, its 3 nearest Mo (at first 2.53 Å away) move by under 0.05 Å on average. At a charge of −2, its 3 nearest Mo (at first 2.53 Å away) move about 0.05 Å inwards.", "At a charge of −1 the defect can capture a hole from the valence-band top, which frees 0.89 eV. The atoms then move, by 1.3 amu^½ Å in mass-weighted distance, and give 0.07 eV to phonons, so the emission peaks at 0.82 eV. They relax too little within the cell for the phonons' energy to be told from noise, but by a classical estimate the band is 0.14 eV wide at half its height at 300 K. As it came, that energy is 24 meV, for a Huang–Rhys factor of 2.8, which is only for information. The two states' parabolas cross 2.4 eV up, which is the classical barrier to capture without light. Any error in HSE06's gap passes into these energies. With so little relaxation the barrier can't be told from noise either. In our tests in GaN, this method's emission peaks were 0.15 to 0.9 eV too low.", "The levels on the other sites are only for information, and are from r²SCAN+rVV10's energies in the first supercell, counted from HSE06's valence-band top. On Se2 it costs as much in mid-gap, and has (0/−1) at 0.92 eV; (−1/−2) at 0.99 eV. On Se3 it costs 0.11 eV more in mid-gap, and has no level in the gap.", "The energy at a charge of −2 turns on whether one of its orbitals shifts with a band edge from r²SCAN to HSE06, so neither that nor its levels are settled. Whether a charge more negative than −1 is stable isn't known, since that turns on an energy that this method can't give.", "These numbers aren't settled, and are only for information. With the Fermi level at the valence-band top, the formation energy came out at 4.23 eV at a charge of −2. Counted from the valence-band top, the runs put the level (−1/−2) at 1.28 eV.", "The remaining notes are on the crystal's structure and ground state.", "At its size, the gap in r²SCAN+rVV10 is typically 20 to 40% too narrow, by our tests, and can be under half the real one."]}, "run_times": {"this_property": ["Our DFT code, r²SCAN single point, 2 runs (12 atoms): 9 s (49 k-points) and 25 s (242 k-points) on 4 vCPUs (AMD EPYC).", "Our DFT code, r²SCAN single point with band energies, 3 runs (12 atoms): from 15 s (49 k-points, bands at 18 k-points) to 27 s (49 k-points, bands at 47 k-points) on 4 vCPUs (AMD EPYC), summing to 62 s.", "Our DFT code, HSE06 single point with band energies (12 atoms, 64 k-points, bands at 4 k-points): 95 s on 16 vCPUs (AMD EPYC).", "Our DFT code, r²SCAN DFPT Γ-point phonons, permittivity and Born charges with their ground state (12 atoms, 200 k-points, further k-points of its own for the field's response): 93 s on 16 vCPUs (AMD EPYC).", "pydefect, finite-size charge corrections, 29 runs: 2 to 4 s each on 4 vCPUs, summing to 76 s.", "Its runs, timed or not, include those on the perfect crystal, and any on an element, but not those behind its hull of competing phases."]}}